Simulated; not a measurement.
{"formula": "Ba4FeTi2O10", "space_group": "Cmce", "property": "refractive index and optical absorption", "method": {"name": "r²SCAN+U by independent particles, moved to HSE06's gap, without excitons, local fields, phonons or spin–orbit coupling", "program": "dft", "known_error": "We have no test on magnets, and in our tests on 54 other crystals with direct gaps over 1.2 eV, it missed the refractive index measured below the gap by 3% on average."}, "notes": ["In a magnet one shift for all transitions is crude, and those within an ion's own shell, which colour many such crystals, are missing.", "The onsets share the error of HSE06's gap. In our tests on 44 magnetic insulators of 3d metals, HSE06 missed the measured gap, mostly an edge of absorption, by 0.7 eV on average, and was usually too wide.", "Coordinates of k are in the reciprocal axes of the conventional cell.", "The remaining notes are on the crystal's structure and ground state.", "In our tests on oxides, the gap in r²SCAN with a U missed measured ones by 0.5 eV on average, and was about as often too wide as too narrow.", "r²SCAN+U can choose the wrong magnetic order, or give one to a crystal that really has none."], "caution": "The crystal's structure or ground state is in some doubt; see the notes after the results.", "structure": {"cell": {"a": 5.778, "b": 13.341, "c": 12.882}, "sites": [["Ba", "8f", 0, 0.034, 0.362], ["Ba", "8f", 0, 0.2379, 0.1013], ["Fe", "4a", 0, 0, 0], ["Ti", "8f", 0, 0.1318, 0.8476], ["O", "8e", 0.25, 0.3815, 0.25], ["O", "8f", 0, 0.036, 0.1402], ["O", "8f", 0, 0.2336, 0.3577], ["O", "16g", 0.221, 0.1026, 0.9651]], "relaxed_in": "r²SCAN+U (U = 2.5 eV on Fe and 1.4 eV on Ti)", "starting_structure": "a guess, made by putting other elements into another crystal's structure, and relaxing or resizing it with learned potentials"}, "values": {"refractive_index_at_long_wavelengths": 2.11, "electronic_permittivity": 4.47, "refractive_index_at_589_nm": 2.19, "refractive_index_at_589_nm_by_polarisation": {"along a": 2.14, "along b": 2.22, "along c": 2.21}, "birefringence_at_long_wavelengths": 0.068, "birefringence_at_589_nm": 0.079, "abbe_number": 20, "onset_of_direct_absorption_at_1_per_μm_eV": 3.73, "onset_above_band_gap_eV": 0.45, "onset_of_direct_absorption_at_10_per_μm_eV": 3.86, "direct_absorption_at_589_nm_per_μm": 0, "efficiency_of_an_ideal_solar_cell_0.5_μm_thick_by_direct_absorption_percent": 0.5}, "ground_state": {"method": "r²SCAN+U", "program": "dft", "energy_above_hull_meV_per_atom": 8, "magnetic_order": "ferromagnetic", "kind_of_order_is_decided_in_this_method": false}, "notes_on_the_results": {"notes": ["Every transition is moved up by 1.05 eV, which makes the least direct gap 3.55 eV, as in HSE06. The band gap in HSE06 is 3.28 eV, and without a phonon or the flip of a spin nothing is absorbed between the two.", "The transition across r²SCAN+U's least direct gap, at a point near k = (0.37, 0, 0), is forbidden or nearly so: its Kane energy 2|p|²/m is under 0.01 eV. The first transition at that point whose mean Kane energy is 1 eV or more lies 1.85 eV higher.", "The polarisations' onsets lie close together: their spread, from where one reaches 1 per μm to where all do, is 0.02 eV.", "Up to 11 eV, the mean ε₂, smoothed by 0.1 eV, has peaks of 2.8 at 4.3 eV, 4.9 at 6.2 eV and 4.8 at 9.4 eV.", "The remaining notes are on the crystal's structure and ground state.", "The magnetic order is undecided, since the lowest states are too close to rank with confidence.", "The gap depends on the order: in r²SCAN+U and on the same k-points, another state, with opposed spins and no net moment, has a gap that is 0.11 eV wider."]}, "run_times": {"this_property": ["HSE06 single point with band energies (34 atoms, 24 k-points, bands at 4 k-points, spin-polarised): 1.7 min on 32 vCPUs (AMD EPYC).", "r²SCAN+U single point with independent-particle optics (34 atoms, 96 k-points, 317 bands, k·p interpolation between the k-points, spin-polarised): 3.5 min on 16 vCPUs (AMD EPYC).", "r²SCAN+U single point with independent-particle optics (34 atoms, 96 k-points, 1 k-point for the optics, 119 empty bands, spin-polarised): 2.1 min on 16 vCPUs (AMD EPYC).", "Together these used 2.4 vCPU-hours."]}}